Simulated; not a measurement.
{"formula": "Bi3CoO6", "space_group": "Cmc2_1", "property": "altermagnetism and spin splitting", "method": {"name": "r²SCAN+U (U = 2.3 eV on Co)", "program": "dft", "known_error": "Its classing of a given order agreed with a second analysis for all 137 antiferromagnets in our tests, so it is as sure as the calculated order and structure."}, "notes": ["The values leave out spin–orbit coupling.", "The remaining notes are on the crystal's structure and ground state.", "In our tests on oxides, the gap in r²SCAN with a U missed measured ones by 0.5 eV on average, and was about as often too wide as too narrow.", "r²SCAN+U can choose the wrong magnetic order, or give one to a crystal that really has none."], "values": {"is_altermagnet": false, "largest_spin_moment_within_a_sphere_μB": 2.75, "best_other_order_less_best_altermagnet_meV_per_magnetic_atom": -2.0}, "structure": {"cell": {"a": 9.57, "b": 11.808, "c": 5.444}, "sites": [["Bi", "4a", 0, 0.1018, 0], ["Bi", "8b", 0.1961, 0.3799, -0.0078], ["Co", "4a", 0, 0.3104, 0.5412], ["O", "4a", 0, 0.2722, 0.2207], ["O", "4a", 0, 0.4377, 0.7292], ["O", "8b", 0.1499, 0.0352, 0.2621], ["O", "8b", 0.1648, 0.248, 0.7051]], "relaxed_in": "r²SCAN+U (U = 2.3 eV on Co)", "starting_structure": "a calculated one from the Alexandria database"}, "ground_state": {"method": "r²SCAN+U", "program": "dft", "energy_above_hull_meV_per_atom": 89, "magnetic_order": "antiferromagnetic"}, "notes_on_the_results": {"notes": ["In the calculated order, spins are parallel out to 5.44 Å, and opposed in all of the Co–Co pairs at 5.69 Å and in all at 7.60 Å. The real crystal's pattern can be another.", "It isn't an altermagnet, since a translation takes one spin's atoms to the other's, which makes the two spins' bands the same at every k-point. Of the orders that were searched, the best altermagnet lies 2 meV per Co higher. That compares the best order of each sort on the structure and k-points of the search's rougher runs, and so leaves out what each gains by relaxing."]}}